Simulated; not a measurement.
{"formula": "SrCe(AsO4)2", "space_group": "I-4", "property": "Bader charges", "method": {"name": "r²SCAN, with Bader's analysis of the density", "program": "our DFT code", "known_error": "In our tests on over 100 crystals, our DFT code's and VASP's mean charges of an element differed by 0.01 e in the median, and by about 0.3 e at most, in perchlorates, where our DFT code's match a calculation with all the electrons."}, "notes": ["A Bader charge is not an oxidation state: in a salt it's usually smaller, and in an alloy it also counts how the atoms share the space.", "Our own script averages the atoms' charges, and gives any maximum of the density on a bond between two like atoms of a non-metal or metalloid to those atoms.", "The remaining notes are on the crystal's structure and ground state.", "The gap in r²SCAN is typically 20 to 30% too narrow, by our tests."], "structure": {"cell": {"a": 5.126, "c": 11.577}, "sites": [["Sr", "2a", 0, 0, 0], ["Ce", "2c", 0, 0.5, 0.25], ["As", "2b", 0, 0, 0.5], ["As", "2d", 0, 0.5, 0.75], ["O", "8g", 0.1257, 0.2443, 0.4178], ["O", "8g", 0.1495, 0.7458, 0.8224]], "relaxed_in": "r²SCAN", "starting_structure": "a calculated one from the Alexandria database"}, "values": {"mean_charges_e": {"Sr": 1.67, "Ce": 2.53, "As": 2.85, "O": -1.24}, "mean_basin_volumes_Å3": {"Sr": 15.2, "Ce": 15.4, "As": 7.1, "O": 13.4}}, "ground_state": {"method": "r²SCAN", "program": "our DFT code", "energy_above_hull_meV_per_atom": 0, "magnetic_order": "none"}, "run_times": {"this_property": ["Our DFT code, r²SCAN single point with Bader charges (12 atoms, 256 k-points): 23 s on 4 vCPUs (Intel Xeon)."]}}